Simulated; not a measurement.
{"formula": "FeSbAs", "space_group": "P2_1/c", "property": "relaxed structure and formation energy", "method": {"name": "r²SCAN", "program": "dft", "known_error": "On magnetic metals in our tests, it missed measured formation enthalpies by 0.08 eV per atom and volumes by 2% on average. Its competing phases and elements may have used any of our builds. Put on one zero, their energies agreed within 0.13 meV per atom in nine of ten, but about one magnetic run in fifty ended in another state."}, "notes": ["A learned potential took the relaxation's first steps, and DFT finished it. No distortion of lower symmetry was looked for, except any that an order of spins or orbitals brings, so the crystal may be unstable against one.", "The values with spin–orbit coupling rest on a further run, with no atom moved and the spins started along c. All the others leave it out.", "The hull is built from a list of measured and predicted phases of these elements, in the same method. Most of those were relaxed by a learned potential and then loosely by DFT, which in a few left the potential's cell as it was.", "In our tests the cohesive energies of 22 transition metals missed by 0.4 eV per atom on average, and a compound carries its elements' errors in proportion.", "The states at the Fermi level are averaged over about 0.1 eV.", "r²SCAN puts the magnetic metals Cr, Fe and Co too low in energy beside many of their compounds, so one that has been made can seem unstable, most of all where that element is among its competing phases. In our tests, the formation energies of CoSb, Co₂P, Zr₂Co, HfCo₂, FeGe, FeSi and Cr₃Si lay about 0.1 to 0.2 eV per atom above measured ones, but those of Pt's alloys with Cr or Fe (CrPt₃, FePt, FePt₃ and Fe₃Pt) lay about as far below.", "r²SCAN can give a metal moments that are too large, or that the real one lacks, and can choose the wrong order."], "caution": "Some of these results are doubtful; see the notes after them.", "structure": {"cell": {"a": 6.51, "b": 6.256, "c": 6.327, "beta": 120.96}, "sites": [["Fe", "4e", 0.2254, 0.011, 0.496], ["Sb", "4e", 0.3415, 0.6339, 0.689], ["As", "4e", 0.1507, 0.1412, 0.8059]], "relaxed_in": "r²SCAN", "before_relaxation": {"source": "a calculated one from the Alexandria database", "space_group": "P2_1/c", "cell": {"a": 6.291, "b": 6.252, "c": 6.354, "beta": 119.76}, "sites": [["Fe", "4e", 0.2169, 0.0096, 0.4984], ["Sb", "4e", 0.3435, 0.6355, 0.6924], ["As", "4e", 0.1524, 0.1439, 0.8102]]}}, "values": {"formation_energy_eV_per_atom": -0.023, "energy_above_hull_meV_per_atom": 47, "cohesive_energy_eV_per_atom": 3.38, "band_gap_eV": 0.0, "states_at_fermi_level_per_eV_per_atom": 0.16, "unenhanced_sommerfeld_coefficient_mJ_per_K2_per_mol_of_atoms": 0.37, "density_g_per_cm3": 7.59, "volume_Å3_per_atom": 18.41, "magnetic_order": "antiferromagnetic", "kind_of_order_is_decided_in_this_method": true, "net_moment_μB_per_formula_unit": 0.0, "formation_energy_with_spin_orbit_eV_per_atom": -0.023, "band_gap_with_spin_orbit_eV": 0.0, "states_at_fermi_level_with_spin_orbit_per_eV_per_atom": 0.16, "dimensions_of_bonding": 3, "is_polar": false, "nearest_neighbours_Å": {"Fe–As": 2.39, "Fe–Sb": 2.58}, "neighbours": {"Fe": "3 As (1 at 2.39, 1 at 2.40 and 1 at 2.41 Å) and 3 Sb (2 at 2.58 and 1 at 2.59 Å)", "Sb": "3 Fe (2 at 2.58 and 1 at 2.59 Å) and 3 As (1 at 2.70, 1 at 3.22 and 1 at 3.29 Å) [2 more As at 3.42 to 3.50 Å]", "As": "3 Fe (1 at 2.39, 1 at 2.40 and 1 at 2.41 Å) and 3 Sb (1 at 2.70, 1 at 3.22 and 1 at 3.29 Å)"}, "shortest_distances_of_other_pairs_Å": {"Fe–Fe": 2.96, "Sb–Sb": 3.48}, "lowest_mixture_of_other_formulas": [{"formula": "FeAs", "space_group": "Pnma", "share_of_atoms": 0.667, "formation_energy_eV_per_atom": -0.105, "structure_is_from": "the Materials Project"}, {"formula": "Sb", "share_of_atoms": 0.333}], "energy_above_that_mixture_meV_per_atom": 47}, "notes_on_the_results": {"notes": ["Through its 3 As, Fe shares an edge with 1 Fe, and corners with 4 Fe (Fe–As–Fe 128 to 130°) and 9 Sb. Through its 3 As, Sb shares edges with 2 Sb, and corners with 9 Fe and 2 Sb (Sb–As–Sb 178°).", "The formation energy is relative to ferromagnetic bcc Fe, rhombohedral Sb and black As (not its usual form).", "Another structure of this formula, one from the Materials Project in space group Pmn2_1, lies 16 meV per atom above the crystal.", "The relaxed crystal is itself among the listed phases, one from Alexandria.", "In its magnetic order, a distortion strains the crystal by up to 0.2% and shifts atoms by up to 0.04 Å, which is averaged out in the structure that is given.", "It has no gap, as the valence and conduction bands overlap, by at least 0.34 eV.", "With spin–orbit coupling it has no gap, as the valence and conduction bands overlap by at least 0.33 eV. Without it there is none, as they overlap by at least 0.34 eV. The two overlaps come from different k-points, so a change in them needn't all be the coupling's."]}, "run_times": {"relaxation_and_ground_state": ["The learned potential PET-OMat, first guess at the structure, which DFT may not use (12 atoms): 9 s on 4 vCPUs (AMD EPYC).", "r²SCAN single point, 2 runs (12 atoms): 16 s (220 k-points, light settings) and 20 s (48 k-points, spin-polarised) on 4 vCPUs (AMD EPYC).", "r²SCAN single point, 41 runs (spin-polarised): from 11 s (12 atoms, 264 k-points, light settings) to 1.7 min (24 atoms, 132 k-points, light settings) on 16 vCPUs (AMD EPYC), summing to 21 min.", "r²SCAN relaxation, 14 runs (spin-polarised): from 30 s (12 atoms, 180 k-points, 6 steps) to 3.8 min (24 atoms, 96 k-points, 11 steps) on 16 vCPUs (AMD EPYC), summing to 19 min.", "r²SCAN single point with band energies, 3 runs (24 atoms, 240 k-points, spin-polarised): from 1.7 min (bands at 15 k-points) to 4.1 min (bands at 292 k-points) on 16 vCPUs (AMD EPYC), summing to 7.8 min.", "r²SCAN single point with density of states (24 atoms, 60 k-points, 480-point k-mesh for the density of states, spin-polarised): 2.0 min on 16 vCPUs (AMD EPYC).", "r²SCAN+SOC single point with density of states (24 atoms, 60 k-points, 480-point k-mesh for the density of states): 7.5 min on 16 vCPUs (AMD EPYC).", "r²SCAN+SOC single point with band energies (24 atoms, 60 k-points, bands at 15 k-points): 4.2 min on 16 vCPUs (AMD EPYC).", "Together these used 16 vCPU-hours."]}}